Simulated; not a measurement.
{"formula": "Y3AlO6", "space_group": "Cmc2_1", "property": "lattice thermal conductivity", "of": {"temperature_K": 300}, "method": {"name": "the phonons' Boltzmann equation with three-phonon, four-phonon and isotope scattering, and wave-like tunnelling between branches, on forces from r²SCAN", "program": "The DFT code, phono3py 4.13 and FourPhonon 1.3, with our own scripts for the force constants", "known_error": "In our test of r²SCAN near 300 K on 44 crystals that are bonded in three dimensions, it lay typically 13% above single crystals' measured values and 50% above polycrystals', and one in ten was off by a factor of 2."}, "notes": ["The crystal is taken as perfectly ordered, and any mixing of its elements on one kind of site, as in a solid solution, would usually lower the conductivity, and greatly if their masses differ widely.", "The conductivity is a mean over directions, for the perfect lattice as it is at 0 K, whether or not that survives to this temperature.", "The force constants were fitted to the forces in 70 randomly displaced supercells, with Born charges found by perturbation theory with r²SCAN.", "The strongest bonds set the cubic forces' share, which says little of a loosely held atom.", "The carriers' medians are weighted by the heat that each mode carries, and that of the free path needn't be the product of the other two. These medians follow whichever modes still carry the heat, so more scattering can raise them.", "Branches are counted from the lowest at each wavevector.", "The phonons' mesh has 270 wavevectors, and a listed mode's share of the heat is that of all its equivalent wavevectors together. The modes nearest Γ also stand for the longer waves that the mesh misses, so their shares, and those of the lowest frequencies, depend on the mesh.", "Tunnelling between branches is in the conductivity, and is left out of the shares of the heat and of the medians.", "The grains' walls are taken to scatter every phonon. The values by axis within one grain have the bulk crystal's tunnelling.", "An element's sites are numbered in the order in which the structure lists them.", "Wavevectors q are in the reciprocal axes of the conventional cell. After ≡ comes the shortest equivalent one.", "The remaining notes are on the crystal's structure and ground state.", "The gap in r²SCAN is typically 20 to 30% too narrow, by our tests."], "caution": "The crystal's structure or ground state is in some doubt; see the notes after the results.", "values": {"conductivity_W_per_m_K": 5.3, "conductivity_by_axis_W_per_m_K": {"a": 5.3, "b": 4.0, "c": 6.6}, "isotopically_pure_conductivity_W_per_m_K": 5.3, "conductivity_in_100_nm_grains_W_per_m_K": 3.6, "conductivity_by_axis_within_one_100_nm_grain_W_per_m_K": {"a": 3.5, "b": 2.9, "c": 4.5}, "frequency_below_which_heat_is_carried_in_100_nm_grains_cm-1": {"50%": 83, "90%": 277}, "percent_of_heat_by_the_lowest_three_branches_in_100_nm_grains": 64, "lattice_thermal_diffusivity_mm2_per_s": 2.2, "isochoric_heat_capacity_MJ_per_m3_K": 2.42, "heat_carriers": {"median_free_path_nm": 42, "median_speed_km_per_s": 3.5, "median_lifetime_ps": 9.4, "percent_of_heat_capacity_that_carries_half_the_heat": 0.55}, "frequency_below_which_heat_is_carried_cm-1": {"50%": 70, "90%": 203}, "percent_of_heat_by_frequency_cm-1": {"0 to 50": 20, "50 to 100": 52, "100 to 150": 12, "150 to 200": 5, "200 to 250": 3, "250 to 300": 2, "300 to 350": 1, "over 350": 5}, "percent_of_heat_by_branch": {"1": 18, "2": 32, "3": 26, "4": 5, "5": 2, "6": 1, "7 to 60": 18}, "modes_that_carry_the_most_heat": [{"branch": 3, "at": "q = (0, 0, 1/9)", "equivalent_wavevectors": 2, "frequency_cm-1": 54, "speed_km_per_s": 7.7, "lifetime_ps": 29, "percent_of_heat": 5.9}, {"branch": 3, "at": "q = (1/5, 0, 0)", "equivalent_wavevectors": 2, "frequency_cm-1": 55, "speed_km_per_s": 7.1, "lifetime_ps": 27, "percent_of_heat": 5.5}, {"branch": 2, "at": "q = (1/5, 0, 1/9)", "equivalent_wavevectors": 4, "frequency_cm-1": 44, "speed_km_per_s": 4.2, "lifetime_ps": 35, "percent_of_heat": 4.2}, {"branch": 3, "at": "q = (1/5, 0, 1/9)", "equivalent_wavevectors": 4, "frequency_cm-1": 71, "speed_km_per_s": 6.6, "lifetime_ps": 12, "percent_of_heat": 3.5}, {"branch": 2, "at": "q = (1/5, 1/3, 0)", "equivalent_wavevectors": 4, "frequency_cm-1": 52, "speed_km_per_s": 4.0, "lifetime_ps": 23, "percent_of_heat": 3.1}, {"branch": 2, "at": "q = (1/5, 1/3, 1/9)", "equivalent_wavevectors": 8, "frequency_cm-1": 57, "speed_km_per_s": 3.7, "lifetime_ps": 15, "percent_of_heat": 3.0}, {"branch": 3, "at": "q = (0, 1/3, 1/9)", "equivalent_wavevectors": 4, "frequency_cm-1": 84, "speed_km_per_s": 6.4, "lifetime_ps": 8.0, "percent_of_heat": 2.8}, {"branch": 2, "at": "q = (0, 0, 1/9)", "equivalent_wavevectors": 2, "frequency_cm-1": 25, "speed_km_per_s": 3.6, "lifetime_ps": 57, "percent_of_heat": 2.6}], "heat_capacity_weighted_anharmonic_linewidth_percent_of_frequency": 1.8, "cubic_forces_at_classical_thermal_displacements_percent_of_harmonic": 15, "four_phonon_percent_of_heat_carrying_phonons_scattering": 5, "tunnelling_percent_of_conductivity": 8}, "structure": {"cell": {"a": 8.818, "b": 11.051, "c": 5.355}, "sites": [["Y", "4a", 0, 0.1032, 0], ["Y", "8b", 0.1927, 0.3941, 0.0447], ["Al", "4a", 0, 0.3056, 0.5813], ["O", "4a", 0, 0.2864, 0.2539], ["O", "4a", 0, 0.4548, 0.7065], ["O", "8b", 0.153, 0.238, 0.7453], ["O", "8b", 0.1605, 0.0157, 0.2738]], "relaxed_in": "r²SCAN", "starting_structure": "a calculated one from the Materials Project"}, "ground_state": {"method": "r²SCAN", "program": "dft", "energy_above_hull_meV_per_atom": 15, "magnetic_order": "none"}, "notes_on_the_results": {"notes": ["The conductivity would be 5% higher without four-phonon scattering, and unchanged in the relaxation-time approximation.", "Our own correction for the longest sound waves, which phono3py's mesh samples poorly, gives 17% of the conductivity.", "Tunnelling isn't calculated again for the mean values without four-phonon scattering, with one isotope of each element and in grains, but is held at 0.45 W/(m K).", "By the fitted force constants, the lowest optical mode at Γ is 100 cm⁻¹, with 83% of its kinetic energy on Y (62% on Y2 and 21% on Y1) and 11% on O; and the lowest mode of the waves that double the cell, at the zone-boundary point q = (1, 0, 0) ≡ (0, 1, 0), is 75 cm⁻¹, with 75% of its kinetic energy on Y (73% on Y2) and 18% on O.", "A separate calculation of its harmonic spectrum, by frozen waves, found no imaginary mode at its own wavevectors.", "The remaining notes are on the crystal's structure and ground state.", "Learned potentials relaxed some other structures of this formula and put them higher, and DFT didn't calculate them, so one may still be lower."]}, "run_times": {"this_property": ["Drawing of randomly displaced supercells: 2 s on 4 vCPUs (Intel Xeon).", "r²SCAN single point, 68 runs: from 7 s (100 atoms, 2 k-points) to 23 s (100 atoms, 2×2×2 k-mesh) on 16 vCPUs (AMD EPYC), summing to 14 min.", "r²SCAN single point, 6 runs (60 atoms, 4 k-points): 16 to 21 s each on 4 vCPUs (AMD EPYC), summing to 1.9 min.", "r²SCAN DFPT permittivity and Born charges with their ground state (20 atoms, 48 k-points, further k-points of its own for the field's response): 8 s on 16 vCPUs (AMD EPYC).", "phono3py and FourPhonon, phonon Boltzmann transport with three-phonon scattering and randomly sampled four-phonon processes, after a fit of force constants to given forces (20 atoms, 270 three-phonon q-points): 5.1 min on 16 vCPUs (Intel Xeon).", "Together these used 5.3 vCPU-hours."]}}